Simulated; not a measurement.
{"step": "MoO2Cl2* + H* → MoO2Cl* + HCl*", "face": "Mo(111)", "about": "Part of a network of reactions for the thermal atomic layer deposition of Mo on itself. The slab was cut from the crystal at rev-vdW-DF2's lattice (a = 3.149 Å), and is 9.7 Å thick, with its lowest 50% of atoms held. In rev-vdW-DF2 its surface energy is 8% above that of the lowest face that was tried, (110). In rev-vdW-DF2's tests of this slab with Cl, CO and an adatom, a finer k-mesh than the energies' moved an energy of adsorption by up to 0.03 eV (1.5%), a wider cell (where the site was the same) by 0.010 eV (0.6%), and more held layers by 0.06 eV (3.7%), where the percentages are of those energies' mean size.", "method": "Plane-wave PAW DFT in our DFT code. rev-vdW-DF2 made the structures and vibrations, from starts that learned potentials proposed, and r²SCAN+rVV10, optB88-vdW and RPBE are single points on those structures. optB88-vdW is close kin to rev-vdW-DF2, so their agreement shows little, and RPBE has no dispersion, so it binds large fragments too weakly. A star marks what is adsorbed. Each fragment is alone in its cell on a clean face, where a film that grows is crowded and rough. Energies are electronic, with no zero-point energy unless they say so. The slab is Mo84, with its lowest 42 atoms held, in a cell of 1.20 nm² by 25 Å, with a dipole correction. Its k-mesh is 2×2 shifted for structures and 3×3 shifted for energies, which are extrapolated from a Gaussian smearing of 0.2 eV. Each energy had a search for lower electronic states. rev-vdW-DF2's also tested for a magnet, and the other methods have spin only where it found one. Wavenumbers are with the slab held still, so by the reduced mass the stretch of a bond to one of its atoms is too low, by up to about half where that atom is much the lighter. Reactants and products are each at their lowest found, and apart, from runs that aren't among those timed here. For a metal complex that any cycle doses, a whole silane, H2, O2, O3 and N2O, that is only among the forms in which it lands from the gas. Atoms count as bonded within 1.22 times the sum of their covalent radii plus 0.1 Å, and hollows of different stacking aren't told apart.", "search": "The learned potential PET-MAD began 36 scans and 80 guesses with the bonds half made, and refined the lowest. DFT tried 1 of the lowest paths, and a lower one may exist. Moves between sites and conformers are taken to be faster than the step. One calculator jumped between all these structures, which is the likely cause of any warning on its trajectory's energy.", "known_errors": ["Against 15 barriers of small molecules on Ru, Rh, Ir and NiAl, derived from measurements (three are those of functionals that match molecular beams, one of them RPBE), the mean absolute error was 0.41 eV (46% of the mean size) in rev-vdW-DF2, 0.50 (55%) in r²SCAN+rVV10, 0.35 (39%) in optB88-vdW and 0.16 (18%) in RPBE. On average rev-vdW-DF2 put the 7 from the gas 0.56 eV (77%) too low, the 5 splittings on the surface 0.29 eV (31%) too low and the 3 recombinations 0.28 eV (22%) too high. In rev-vdW-DF2, 29 differences between them of over 0.2 eV (0.87 on average) were 58% off, and 86% had the right sign. So rev-vdW-DF2 missed our pass mark (0.2 eV and 25%, with differences under 50% off and 85% right in sign). RPBE met it. Trends between faces are barely tested. No measured case had a halogen, a precursor or a large ligand, or was on Mo or a silicide.", "In all 26 whole reactions that were checked against tabulated enthalpies (of metal halides, carbonyls and RuO₄), all four methods put the way from the gaseous precursor to the film too far uphill, by a mean 1.6 to 1.9 eV a molecule (47% to 57% of the mean size). Their spread doesn't show this error, and how it's shared among the steps is unknown.", "A random 162 steps were searched again on PET-MAD alone, about three times as hard and from another seed. In rev-vdW-DF2 its top was over 0.1 eV lower (about 14% of a typical barrier) in 24, and that much higher in 11. Only 10 of the lower ones were converged saddles that lead to the products, and those were at most 0.5 eV lower.", "As a test of the program alone, VASP made r²SCAN+rVV10 single points on the same structures for 1099 steps of smaller fragments without spin. Its barriers differed from our DFT code's by a mean 0.004 eV (0.6% of their mean size), and by at most 0.03."], "outcome": "On the lowest proposed path DFT couldn't converge this step's saddle, so the barrier is only an estimate, which may be too high or too low. The top is no stationary point: DFT relaxed it with its reacting coordinates held where PET-MAD's path was highest, and with springs on any other bond within the adsorbate that was about to part. Its distances from the slab were held too, as a first relaxation slid away from that point or was otherwise unsound. ", "in_rev-vdW-DF2": {"apart": {"MoO2Cl2*": "Mo to 7 Mo; Cl to 2 Mo (×2); O to 2 Mo; O to 1 Mo", "H*": "H to 2 Mo", "MoO2Cl*": "Mo to 7 Mo; Cl to 1 Mo; O to 2 Mo (×2)"}, "at_the_top": {"bonds_to_the_slab_Å": {"Mo1–Mo(s)": [2.42, 2.6, 2.8, 2.84, 2.94, 3.03, 3.13], "Cl2–Mo(s)": [2.51, 2.6], "Cl3–Mo(s)": [2.78], "O4–Mo(s)": [1.86], "O5–Mo(s)": [2.02, 2.08]}, "own_bonds_Å": {"Mo1–Cl2": 2.56, "Mo1–O4": 2.01, "Mo1–O5": 2.06, "Cl3–H6": 1.32}, "bader_charge_e": -1.98, "bader_charges_e": {"Mo1": 0.87, "Cl2": -0.62, "Cl3": -0.41, "O4": -0.99, "O5": -1.05, "H6": 0.22}, "work_function_eV": {"clean": 4.27, "with_it": 4.55}, "d_band_centre_of_the_bonded_atoms_when_clean_eV": -0.16, "largest_move_of_a_slab_atom_Å": 0.18, "wavenumbers_cm-1": "456i 422i 54 72 91 111 118 122 132 165 190 235 318 332 375 514 620 2101", "structure_Å": "Mo1 0.00 0.00 0.89; Cl2 2.12 1.09 1.83; Cl3 2.94 -3.39 2.06; O4 -0.79 -1.64 1.73; O5 -1.76 1.02 1.21; H6 3.62 -2.83 1.08; Mo(s) 0.08 -0.12 -1.53; Mo(s) 1.83 1.86 -0.64; Mo(s) -2.50 0.35 -0.61; Mo(s) 0.94 -2.54 -0.69; Mo(s) -0.75 2.36 0.10; Mo(s) 2.66 -0.69 0.14; Mo(s) -1.59 -2.17 0.14; Mo(s) 1.80 -4.94 0.06"}}, "notes": ["HCl* has no energy, as it relaxed to Cl* + H*."], "run_times": ["a search for a fragment's poses with the learned potential PET-MAD (89 atoms): 990 s on 16 vCPUs (AMD EPYC).", "a search for a step's saddles with the learned potential PET-MAD (90 atoms): 1,189 s on 16 vCPUs (Intel Xeon).", "rev-vdW-DF2 search for a saddle and its ends in our DFT code, with the learned potential PET-MAD choosing the steps (90 atoms): 3,200 s on 16 vCPUs (Intel Xeon).", "rev-vdW-DF2 relaxation of a slab in our DFT code (84 atoms): 71 s on 16 vCPUs (Intel Xeon).", "rev-vdW-DF2 single point on a slab in our DFT code, with a search for lower electronic states, 3 runs (84 to 90 atoms): 55 to 929 s each on 16 vCPUs (AMD EPYC, Intel Xeon).", "r²SCAN+rVV10 single point on a slab in our DFT code, with a search for lower electronic states, 2 runs (84 to 90 atoms): 183 to 330 s each on 16 vCPUs (AMD EPYC, Intel Xeon).", "optB88-vdW single point on a slab in our DFT code, with a search for lower electronic states, 2 runs (84 to 90 atoms): 81 to 117 s each on 16 vCPUs (Intel Xeon).", "RPBE single point on a slab in our DFT code, with a search for lower electronic states, 2 runs (84 to 90 atoms): 168 to 194 s each on 16 vCPUs (Intel Xeon).", "rev-vdW-DF2 relaxation of a held top in our DFT code, with the learned potential PET-MAD choosing the steps (90 atoms): 570 s on 16 vCPUs (Intel Xeon).", "rev-vdW-DF2 force constants of an adsorbate by finite differences in our DFT code (90 atoms): 1,013 s on 16 vCPUs (Intel Xeon)."]}